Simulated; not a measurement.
{"what": "Modifying a surface, as before an etch: added HCl, on a rearranged form of amorphous SiO₂ with free OH", "coverage": "6 HCl molecules in the cell, which is 4.1 per nm²", "series": "The coverage changes, through 1, 2, 4, 6 and 8 in the cell.", "method": "Plane-wave PAW DFT in our DFT code, with a smooth cutoff centred on 570 eV, a Γ-centred 2×2 mesh, a dipole correction, and Gaussian smearing of 0.02 eV, extrapolated to zero. Slabs and gases were relaxed in r²SCAN+rVV10. RPBE, rev-vdW-DF2 and HSE06 are single points on the r²SCAN+rVV10 structures and lattice, and of those only rev-vdW-DF2 has dispersion. The cell keeps the untreated lattice, so a modified layer can be strained. Energies have no zero-point, thermal or spin–orbit terms, and none is a barrier. Each slab's energy had a search for lower electronic states, spin-polarised ones included (a lighter one in HSE06). Each gas is the lowest of a few shapes, in each functional's own lowest spin, which needn't be the measured ground state.", "starting_surface": "H₈O₅₈Si₂₉, over 145.1 Å². The slab was cut from a glass that the learned potential PET-MAD-S 1.6 quenched from the melt, and that r²SCAN+rVV10 relaxed to zero stress. Its lower part is held, and the cut bonds there are capped with H or OH. That potential chose which silanols to condense, and annealed the top, and r²SCAN+rVV10 then chose among several forms. This is one patch of 1.5 nm² of one glass, whose sites differ from each other and from other patches'. It has strained small rings, and hollows about 5 Å deep. Its two silanols are a vicinal pair, with no hydrogen bond. One top Si is strongly flattened, and may be unusually reactive. All that, and any count in its name, describes the surface as it was first made. A further search with nothing added, on learned potentials and then in DFT, found a rearranged form, which is the start here. Its energy against the first, in eV a cell, is -2.41 in r²SCAN+rVV10, -2.19 in RPBE and -2.13 in rev-vdW-DF2. Back bonds broken: 4 Si–O. New ones: 4 Si–O. Pairs of tetrahedra that share an edge, which may be unusually reactive: 1, against 0 at first. Atoms other than H, N, O, S and halogens that lie over 1.2 Å from the first places that they best match: 4 Si (up to 2.7 Å; 1 lifted, by up to 1.6). Its top, from which heights count, lies 1.7 Å above the first form's. A real surface needn't have this form.", "search": "Basin hopping with short anneals, on the learned potentials PET-MAD-XS and PET-MAD-S (1.6), which have no spin, tried 7,316 structures, with the added atoms on the surface, in its bonds and beneath it. From the lowest, 400 more were tried on another learned potential. The lowest from a search that began on the surface as it was first made was a start and a candidate too. The lowest structures at a neighbouring coverage (after a further search) and with other added elements were also tried here, first on a learned potential. The structure shown was missed by this coverage's own search, and found by a further search from a neighbouring coverage's lowest. The surface's own atoms could move, but none was added or lost. A structure didn't count if a molecule had come off (but for a hydride that hydrogen bonds hold), if two like added atoms had bonded, if one lay among the held atoms, or if it stood over 6 Å above the starting top. DFT calculated 27 of them and relaxed 22, with PET-MAD-S choosing the optimiser's steps. The lowest in this cell needn't be the real surface's form, nor one that it can reach.", "known_errors": "This surface's values haven't been checked against measurements. On elemental metals, r²SCAN+rVV10 overbound 14 measured adatoms by a mean 12% of their bonds (0.41 eV), and RPBE erred by 5%. Against nine measured enthalpies of reactions among main-group gases, the bare electronic energies were off by a mean 2% (0.16 eV) in r²SCAN+rVV10, 8% in RPBE, 5% in rev-vdW-DF2 and 2% in HSE06. Against four of tungsten's fluorides, which also lack spin–orbit coupling, r²SCAN+rVV10 overbound by a mean 7% (0.9 eV). Removal energies haven't been checked against measurements, and aren't etch rates. They can jump by several eV between coverages, with how well the hole heals. Of about 1,600 whose remaining atoms another calculation also reached, a fifth were over 10% lower with the rest in its lowest known form. RPBE's removal energies can be far below the others'. In one test each on Si, TiN and HfO₂, relaxing the slabs in RPBE at its own volume raised them by 1, 5 and 19% (up to 0.65 eV), which closed under a fifth of that difference. A second search, twice as hard and from another seed, ended over 0.05 eV a cell above or below the first in 3 of 78 plain overlayers, and in 33 of 76 rebuilt layers. Those 33 differed by a median 3% of the mean reaction energy (0.04 eV), and four by over 10%. On the same structures and one k-point, VASP differed from our DFT code by a mean 0.7% in both 173 reaction energies (0.01 eV) and 100 removal energies (0.03 eV). Lower structures can still have been missed. A rebuilt layer's shift of levels depends on the structure that its search ended in, which all the methods share. In 76 such layers a second search moved it by a mean 22% (0.24 eV) in r²SCAN+rVV10, and by up to 2 eV, with a change of sign. It moved 78 plain overlayers' shifts by a mean 4%, and seven of those by 0.05 to 0.5 eV.", "lowest_structure_in_r²SCAN+rVV10": "Back bonds broken in the cell: 8. Added atoms that lie beneath a neighbour, other than H on N, O or a halogen: 0. Atoms other than H, N, O, S and halogens that lie over 1.2 Å from the starting places that they best match: 7 Si (up to 2.9 Å). Still whole: 2 of the 6 HCl. New bonds among the surface's own atoms: 4 Si–O. These changes count from the rearranged start. Of the back bonds of the surface as it was first made it breaks fewer (6), so some may only undo that rearrangement. Formed, and still on the surface: 1 H₂O.", "reaction_energies_eV (negative is downhill)": [{"reaction": "HCl(g) → HCl(surface, split or whole)", "mean_from_the_starting_surface": {"r²SCAN+rVV10": -0.96, "RPBE": -0.61, "rev-vdW-DF2": -0.89, "HSE06": -0.79}, "methods_on_its_sign": "they agree", "mean_from_4_to_6_in_the_cell": {"r²SCAN+rVV10": -0.33, "RPBE": -0.06, "rev-vdW-DF2": -0.32, "HSE06": -0.18}}], "taking_off_an_atom": {"about": "The energy to take one atom of the surface into the gas, alone or with ligands from within 5 Å. PET-MAD-S ranked up to 12 unlike atoms that have enough within that reach, mostly with only their own and the nearest others, and DFT relaxed what the easiest of those left behind. That had no further search, so each value is an upper bound on its reaction's energy in this cell. A lone atom was taken from a modified site. Bonds and moves are net changes, since a like atom can drop into the hole. Only these products were tried.", "from_this_surface": [{"leaves_as": "SiCl₄(g)", "its_unpaired_electrons_in_r²SCAN+rVV10": 0, "energy_eV": {"r²SCAN+rVV10": 1.38, "RPBE": 0.2, "rev-vdW-DF2": 1.29, "HSE06": 0.7}, "methods_on_the_sign": "they agree", "bonds_cut": {"Si–O": 3, "Cl–H": 2, "Si–Cl": 1}, "net_bonds_gained_by_the_rest": {"O–H": 2, "Si–O": 1}, "its_ligands": "It had 1 of its 4 ligands, and took 3 from other atoms.", "atoms_tried": 1, "largest_move_of_the_rest_Å": 4.47}, {"leaves_as": "H₂O(g)", "its_unpaired_electrons_in_r²SCAN+rVV10": 0, "energy_eV": {"r²SCAN+rVV10": 0.56, "RPBE": 0.15, "rev-vdW-DF2": 0.51, "HSE06": 0.33}, "methods_on_the_sign": "they agree", "bonds_cut": {"O–H": 1, "Cl–H": 1}, "net_bonds_gained_by_the_rest": {"Cl–H": 1}, "its_ligands": "It had 2 of its 2 ligands, but by the net change it left 1 of those behind, and took 1 from other atoms.", "atoms_tried": 12, "largest_move_of_the_rest_Å": 5.45}]}, "the_modified_layer": {"about": "All in r²SCAN+rVV10, as means over each group. For the surface's own atoms, two numbers are the values before and after the modification. Bonds are judged by distance. A back bond joins two of the starting surface's atoms, other than H and terminal groups, and counts as broken once it's 25% longer or another atom has gone into it. ICOHP (more negative for a stronger covalent bond, and not a bond energy) and the bond order ICOBI come from our DFT code's own, still provisional projection, and compare only between bonds of the same elements. Bader's charges are left out where their basins are in doubt. Löwdin's depend on the projection, and show only trends.", "added_atoms": [{"atoms": "4 Cl, bonded to 1 Si", "height_over_those_Å": 1.01, "Bader_charge_e": -0.78, "Löwdin_charge_e": -0.22, "Cl–Si": {"length_Å": 2.02, "ICOHP_eV": -8.32, "ICOBI": 0.92}}, {"atoms": "2 Cl, bonded to 1 H", "height_over_those_Å": 0.91, "Bader_charge_e": -0.37, "Löwdin_charge_e": -0.21, "Cl–H": {"length_Å": 1.303, "ICOHP_eV": -7.79, "ICOBI": 0.86}}, {"atoms": "4 H, bonded to 1 O", "height_over_those_Å": -0.11, "Bader_charge_e": 0.65, "Löwdin_charge_e": 0.41, "H–O": {"length_Å": 0.975, "ICOHP_eV": -9.34, "ICOBI": 0.74}}, {"atoms": "2 H, bonded to 1 Cl", "height_over_those_Å": -0.91, "Bader_charge_e": 0.37, "Löwdin_charge_e": 0.27, "H–Cl": {"length_Å": 1.303, "ICOHP_eV": -7.79, "ICOBI": 0.86}}], "lowest_and_highest_added_atom_over_the_starting_top_Å": [-3.69, 0.25], "mean_distance_to_the_nearest_like_added_atom_Å": {"H": 2.42, "Cl": 3.87}, "the_surface's_atoms": [{"atoms": "2 O, bonded to 1 H of the added atoms", "rise_Å": 0.43, "Bader_charge_e": [-1.67, -1.49], "change_of_Löwdin_charge_e": 0.06, "back_bonds_an_atom": {"before": 2.0, "kept": 1.0, "broken": 1.0}, "kept_back_bonds": {"to": "Si", "length_Å": [1.631, 1.615], "ICOHP_eV": [-8.93, -9.11], "ICOBI": [0.757, 0.807]}}, {"atoms": "1 O, bonded to 2 H of the added atoms", "rise_Å": -0.33, "Bader_charge_e": [-1.66, -1.24], "change_of_Löwdin_charge_e": 0.14, "back_bonds_an_atom": {"before": 2.0, "kept": 0.0, "broken": 2.0}}, {"atoms": "4 Si, bonded to 1 Cl of the added atoms", "rise_Å": 0.33, "Bader_charge_e": [3.34, 3.29], "change_of_Löwdin_charge_e": -0.16, "back_bonds_an_atom": {"before": 3.8, "kept": 2.2, "broken": 1.5, "new": {"O": 0.5}}, "kept_back_bonds": {"to": "O", "length_Å": [1.633, 1.619], "ICOHP_eV": [-8.8, -8.78], "ICOBI": [0.754, 0.76]}}], "broken_back_bonds_in_the_cell": 8, "held_by_hydrogen_bonds_alone": {"H₂O": 1, "HCl": 2}}, "levels_eV": {"about": "The edges are the highest filled and lowest empty levels on the mesh, from the vacuum over the top face. The whole slab's are often states of its untreated back, so the upper half's take only levels with a third or more of their weight above about the starting slab's middle, and can jump by 1 eV or more as a level crosses that share. They are a thin slab's, which may be surface states, and aren't the bulk's ionisation energy or electron affinity.", "edges": {"r²SCAN+rVV10": {"before": {"whole_slab": [-8.29, -1.95], "upper_half": [-8.29, -1.95]}, "after": {"whole_slab": [-8.34, -2.38], "upper_half": [-8.34, -2.38]}}, "HSE06": {"before": {"whole_slab": [-9.2, -1.76], "upper_half": [-9.2, -1.76]}, "after": {"whole_slab": [-9.05, -2.19], "upper_half": [-9.05, -1.84]}}}, "rise_of_the_vacuum_level_over_the_held_atoms'_potential": {"r²SCAN+rVV10": 0.59, "RPBE": 0.59, "rev-vdW-DF2": 0.56, "HSE06": 0.58}}, "other_structures": {"others_that_r²SCAN+rVV10_relaxed_to_within_0.01_to_0.2_eV_a_cell": 3, "some_with_other_sites_or_bonds (which needn't be the next lowest)": [{"r²SCAN+rVV10_energy_above_this_one_eV_a_cell": 0.11, "added_atoms": "5 H bonded to 1 O; 4 Cl bonded to 1 Si; 1 Cl bonded to 1 H; 1 Cl held by hydrogen bonds alone; 1 H bonded to 1 Cl. Broken bonds of the surface's own: 7. New ones: 4."}, {"r²SCAN+rVV10_energy_above_this_one_eV_a_cell": 0.55, "added_atoms": "5 Cl bonded to 1 Si; 5 H bonded to 1 O; 1 Cl bonded to 1 H; 1 H bonded to 1 Cl. Broken bonds of the surface's own: 11. New ones: 5."}, {"r²SCAN+rVV10_energy_above_this_one_eV_a_cell": 0.95, "added_atoms": "3 Cl bonded to 1 H; 3 Cl bonded to 1 Si; 3 H bonded to 1 O; 2 H bonded to 1 Cl; 1 H bonded to 1 Cl and 1 O. Broken bonds of the surface's own: 3. New ones: 1."}]}, "structure": {"about": "Relaxed in r²SCAN+rVV10, in Cartesian Å, and without its 44 deepest atoms.", "cell": [[12.048, 0.0, 0.0], [-0.184, 12.041, 0.0], [0.0, 0.0, 30.0]], "added": ["Cl 6.93 4.79 13.98", "Cl 3.57 0.59 13.29", "Cl 2.57 6.25 13.25", "H 7.22 5.61 13.00", "H 3.73 11.71 12.47", "Cl 11.98 1.18 11.82", "H 8.48 1.41 11.61", "H 6.89 7.19 11.41", "H 7.97 11.02 11.31", "Cl 9.69 4.52 11.28", "Cl 4.44 3.79 11.11", "H 7.99 10.16 10.04"], "others": ["H 7.06 3.16 12.56", "O 7.07 2.49 11.86", "O 7.61 6.55 11.61", "O 0.52 7.60 11.55", "Si 2.09 7.19 11.54", "O 3.03 8.49 11.35", "O 9.03 0.65 11.34", "O 5.70 8.52 11.32", "H 6.44 9.19 11.28", "O 7.63 10.19 10.94", "O 4.32 10.71 10.76", "O 9.99 7.42 10.74", "Si 5.98 2.57 10.66", "Si 8.87 6.25 10.64", "Si 4.34 9.09 10.63", "Si 10.44 0.75 10.57", "O 5.50 1.05 10.39", "Si 11.53 7.64 10.30", "O 2.32 6.20 10.26", "O 10.47 11.33 9.91", "Si 4.59 11.87 9.66", "O 11.74 9.07 9.59", "O 10.45 1.88 9.42", "O 11.93 6.42 9.30", "O 6.67 3.12 9.30", "O 8.38 6.06 9.10", "O 3.36 0.33 9.08", "O 4.27 8.78 9.03", "Si 1.41 5.98 8.94", "Si 11.45 10.50 8.93", "O 0.76 11.32 8.70", "O 1.55 4.45 8.47", "O 5.55 11.30 8.46", "O 6.66 7.93 8.45", "O 7.68 0.92 8.24", "Si 2.05 0.31 8.14", "O 8.10 10.42 8.11", "O 1.46 1.81 8.08", "Si 7.39 2.50 8.01", "Si 7.95 7.08 7.94", "Si 10.24 2.39 7.91", "Si 5.21 8.24 7.84", "O 8.83 3.19 7.78", "O 1.87 6.99 7.77", "Si 6.97 11.53 7.72", "O 9.20 8.08 7.71", "O 10.68 10.24 7.51", "Si 1.02 3.26 7.51", "O 11.45 3.36 7.46", "O 4.49 6.90 7.26", "Si 9.23 9.61 7.23"]}, "run_times": ["r²SCAN+rVV10 relaxation of the starting surface in our DFT code, with other functionals' single points, 2 runs (95 atoms): 413 to 640 s each on 16 vCPUs (AMD EPYC, Intel Xeon).", "r²SCAN+rVV10 relaxations of a gas in our DFT code, with other functionals' single points, 3 runs (2 to 5 atoms): 71 to 800 s each on 8 vCPUs (AMD EPYC).", "relaxations with the treatment undone, on the learned potential PET-MAD-S (1.6): 33 s on 16 vCPUs (AMD EPYC 9755).", "HSE06 single points in our DFT code, from r²SCAN+rVV10's states (95 atoms): 1,541 s on 32 vCPUs (AMD EPYC 9755).", "basin hopping on the learned potentials PET-MAD-XS and PET-MAD-S (1.6), 7 runs (107 atoms): 1,999 to 3,827 s each on 16 vCPUs (AMD EPYC, Intel Xeon).", "random changes to structures, with no calculation, 2 runs: 7 to 9 s each on 4 vCPUs (AMD EPYC).", "relaxations with a learned potential, and not DFT, 6 runs (107 atoms): 2 to 31 s each on one shared H100.", "r²SCAN+rVV10 relaxations of a coverage's candidates in our DFT code, with other functionals' single points, 3 runs (107 atoms): 370 to 4,227 s each on 16 vCPUs (AMD EPYC, Intel Xeon, Intel Xeon Platinum 8375C).", "r²SCAN+rVV10 relaxations of the surfaces that products leave behind, in our DFT code, with other functionals' single points (104 atoms): 2,869 s on 16 vCPUs (Intel Xeon 6975P-C).", "HSE06 single points in our DFT code, from r²SCAN+rVV10's states (107 atoms): 86 s on one H100."]}